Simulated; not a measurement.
{"material": "amorphous SiO₂/largely crystalline HfO₂ with an oxide layer of 50% Hg and 50% Sc", "family": "dipole layers between amorphous silica and largely crystalline hafnia", "design": {"dopant": "Sc", "codopant": "Hg", "share": 50}, "added_cations_1e14_per_cm2": {"Hg": 3.63, "Sc": 3.63}, "method": "Learned potentials made this structure. NEP89 quenched the two films, and PET-MAD relaxed them, and then, with every mass set to 25 u, melted the middle of the stack at 5000 K, held it at 3200 K for 4.5 ps, cooled it to 1400 K in 9 ps and then to 100 K, and relaxed it. r²SCAN at 500 eV (PAW, Γ point, dipole correction) then relaxed it for up to 12 steps, towards 0.12 eV/Å. Atoms tagged 0 stayed where the potentials put them, and those tagged 2 moved as one body. The undoped stacks' and crystalline oxides' values were calculated beforehand in the DFT code, with the same PAW files. A threshold shift is the vacuum step of a blank, which is the same stack with a layer of HfO₂, less this stack's.", "check_against_measurements": "This method missed its check: for six elements, differences between mean shifts were 0.32 V off, where 0.25 was allowed and predicting no change gives 0.44. That supports a large change's direction, and not its size. The other quantities are unchecked. No measured shift was compared for Hg. Measured with Sc alone, in other stacks: −0.05 V for a whole film of its oxide, with fixed charge taken out (Adachi et al., ECS Transactions 11(4), 157, 2007).", "limits": "There is no silicon channel, gate metal or fixed charge, and the layer was put at the interface by hand. The potentials have no explicit long-range electrostatics. PET-MAD's energies favour large dipoles more than r²SCAN's do, so it probably exaggerates differences between layers. The slab's free faces can set its gap. The melt's height is fixed by an assumed volume for each oxide, which the added thickness mostly repeats.", "note": "This is one small glass. Its step scatters from glass to glass by 0.6 to 1.2 V, depending on the layer, so only the mean of many is a prediction. A state's shares are as the DFT code divides it among the atoms, and another division would give other shares.", "zero_of_the_shifts": "The blank only adds HfO₂ to HfO₂, which should shift nothing, yet its vacuum step lies 0.26 ± 0.05 V from that of the stack with no layer, for an unknown cause. So the zero of these shifts is unsure by about that much, and those from the blank were mostly more negative than the measured ones.", "r2SCAN": {"vacuum_step_hafnia_less_silica_eV": -1.097, "slab_gap_eV": 0.201, "highest_filled_state_shares": {"Si": 0.04, "O": 0.79, "Hf": 0.0, "Sc": 0.01, "Hg": 0.17}, "lowest_empty_state_shares": {"Si": 0.01, "O": 0.44, "Hf": 0.02, "Sc": 0.01, "Hg": 0.52}, "threshold_shift_V": -0.169, "largest_force_left_eV_per_angstrom": 0.523, "dopants": {"Hg": {"effective_coordination_number": 2.58, "oxygen_bond_angstrom": 2.127, "share_of_its_oxygens_on_Si": 0.64, "share_of_its_oxygens_on_Hf": 0.45}, "Sc": {"effective_coordination_number": 4.72, "oxygen_bond_angstrom": 2.067, "share_of_its_oxygens_on_Si": 0.53, "share_of_its_oxygens_on_Hf": 0.53}}, "Si_O_Si_bridges": 41, "oxygens_on_one_Si": 14, "O_O_bonds": 0}, "structure_from_the_learned_potentials": {"cell_angstrom": [10.5, 10.5, 29.0], "elements": "Si O Si O O O O O O Si O O Si O O O Si O O O Si O O O Si O O O O O Si O Si Si Si Si Si Si O O O O O Si Si O O O Si O O Si O Si Si O O Si O Si O O O O Si O O O O O Si O O O O Hf O O O O Hf O O Hf O Hf Hf O O O O O Hf O Hf O Hf O Hf Hf Hf O Hf O Hf O Hf O Hf O O Hf O O Hf O Hf O O O O O O Hf Hf Hf Hf O O O O Hf O O O O O O O O O Hf O O Sc O Sc O Hg Sc O O Hg Hg O O O O O O Hg Sc", "tags": "110101100111101110000000111110101111000111001001001010011001101110010001122221121222121211112112111212122211222112112211121112211222222211112212111111111111111111", "positions_angstrom": [[9.007, 2.779, 14.795], [8.837, 3.926, 16.019], [9.562, 9.841, 6.546], [10.429, 8.796, 11.962], [8.583, 8.67, 5.937], [0.154, 2.408, 14.602], [4.603, 2.233, 12.786], [3.155, 3.699, 8.101], [9.185, 4.072, 5.841], [2.826, 5.53, 11.331], [2.771, 0.454, 10.04], [0.233, 0.307, 10.197], [8.022, 8.3, 9.637], [2.905, 9.26, 7.833], [4.172, 8.658, 10.162], [5.618, 3.183, 10.178], [2.93, 9.399, 9.47], [1.441, 1.63, 7.536], [7.373, 2.01, 6.02], [2.531, 6.176, 7.55], [7.741, 3.559, 6.472], [5.068, 5.57, 7.83], [2.299, 7.861, 5.61], [6.284, 1.317, 8.292], [1.47, 1.278, 10.61], [1.38, 2.729, 9.848], [9.607, 8.597, 9.352], [3.568, 4.169, 11.709], [7.507, 7.004, 15.236], [8.574, 0.166, 7.562], [7.374, 8.567, 14.94], [7.752, 3.458, 8.127], [4.256, 8.237, 11.788], [6.836, 2.543, 9.238], [5.051, 3.423, 11.763], [7.515, 0.482, 11.183], [7.122, 0.737, 7.035], [2.515, 6.272, 5.933], [0.587, 4.054, 7.556], [8.861, 0.401, 12.1], [6.111, 9.525, 14.683], [3.334, 5.783, 9.842], [2.121, 0.061, 5.632], [1.067, 1.28, 5.967], [9.499, 9.754, 12.981], [4.037, 5.784, 5.456], [10.129, 0.573, 5.633], [1.625, 8.574, 10.021], [3.575, 5.255, 8.385], [0.416, 9.106, 7.057], [8.167, 1.48, 15.29], [7.108, 8.424, 6.636], [6.04, 4.375, 12.578], [5.492, 5.781, 6.27], [1.964, 9.177, 6.507], [7.436, 9.68, 10.224], [8.467, 8.857, 13.755], [1.657, 3.068, 8.272], [7.347, 8.009, 8.196], [1.022, 1.253, 13.811], [8.135, 7.04, 10.596], [6.373, 9.893, 6.477], [3.139, 6.958, 12.052], [1.231, 5.466, 11.675], [0.186, 9.195, 10.338], [0.985, 2.749, 5.258], [1.237, 5.369, 5.385], [7.817, 1.846, 10.311], [6.233, 7.219, 6.004], [6.572, 4.59, 5.944], [0.334, 4.105, 5.955], [0.064, 10.419, 14.006], [5.882, 9.897, 18.029], [2.432, 8.305, 21.921], [0.669, 3.371, 23.736], [4.181, 7.191, 22.208], [5.926, 5.785, 21.722], [0.651, 1.463, 20.058], [4.335, 1.908, 20.085], [7.685, 0.564, 23.673], [6.048, 0.912, 19.442], [4.177, 3.375, 23.735], [0.675, 0.562, 23.679], [4.175, 1.94, 22.21], [8.805, 6.759, 17.801], [0.681, 7.188, 22.215], [9.365, 5.817, 19.495], [7.673, 3.374, 23.732], [9.318, 1.347, 17.786], [8.619, 3.356, 13.325], [3.357, 10.435, 18.573], [6.246, 0.508, 12.102], [9.423, 4.524, 23.31], [6.498, 1.965, 17.767], [5.848, 5.845, 19.526], [2.419, 0.528, 21.725], [9.379, 0.476, 19.601], [0.626, 6.671, 20.039], [8.275, 3.134, 17.959], [2.423, 4.523, 23.31], [2.434, 2.045, 19.278], [5.925, 3.056, 21.915], [1.644, 7.876, 16.356], [4.173, 5.815, 23.676], [0.671, 1.938, 22.208], [4.187, 8.623, 23.736], [7.636, 8.456, 18.409], [9.772, 4.039, 18.849], [5.926, 4.525, 23.304], [7.68, 8.624, 23.734], [5.931, 8.308, 21.913], [4.161, 8.575, 18.312], [1.942, 3.946, 19.345], [9.424, 5.784, 21.729], [9.362, 6.266, 15.793], [2.133, 7.394, 14.56], [9.434, 9.776, 23.305], [9.434, 8.306, 21.921], [2.401, 2.102, 17.329], [4.77, 1.049, 15.504], [10.157, 8.132, 15.871], [0.686, 8.621, 23.742], [9.611, 9.344, 18.451], [2.53, 5.791, 19.555], [3.036, 0.418, 16.473], [7.676, 1.94, 22.204], [5.934, 9.773, 23.305], [7.719, 7.086, 20.098], [3.602, 8.893, 16.433], [5.928, 0.531, 21.722], [7.672, 5.816, 23.682], [7.681, 7.191, 22.209], [4.178, 0.564, 23.678], [2.422, 3.052, 21.924], [9.429, 0.531, 21.718], [2.417, 5.78, 21.726], [1.264, 9.939, 16.592], [7.556, 9.912, 19.828], [4.144, 7.241, 20.129], [5.886, 7.346, 18.151], [0.675, 5.813, 23.687], [2.432, 9.774, 23.31], [7.804, 1.914, 20.011], [9.423, 3.058, 21.916], [1.055, 7.157, 13.048], [7.294, 4.622, 18.958], [6.528, 0.556, 16.226], [2.625, 7.193, 18.048], [3.791, 3.28, 14.537], [4.866, 0.238, 13.459], [5.69, 7.766, 12.209], [7.858, 9.319, 16.396], [10.136, 4.283, 12.371], [2.152, 4.502, 16.052], [3.628, 9.464, 12.618], [10.131, 6.137, 13.924], [1.296, 1.589, 12.211], [2.415, 0.99, 14.52], [4.289, 4.899, 18.985], [0.734, 5.909, 16.665], [6.914, 5.923, 11.69], [9.816, 10.113, 16.56]]}, "structure_after_r2SCAN": {"cell_angstrom": [10.5, 10.5, 29.0], "elements": "Si O Si O O O O O O Si O O Si O O O Si O O O Si O O O Si O O O O O Si O Si Si Si Si Si Si O O O O O Si Si O O O Si O O Si O Si Si O O Si O Si O O O O Si O O O O O Si O O O O Hf O O O O Hf O O Hf O Hf Hf O O O O O Hf O Hf O Hf O Hf Hf Hf O Hf O Hf O Hf O Hf O O Hf O O Hf O Hf O O O O O O Hf Hf Hf Hf O O O O Hf O O O O O O O O O Hf O O Sc O Sc O Hg Sc O O Hg Hg O O O O O O Hg Sc", "tags": "110101100111101110000000111110101111000111001001001010011001101110010001122221121222121211112112111212122211222112112211121112211222222211112212111111111111111111", "positions_angstrom": [[9.382, 2.767, 14.715], [9.268, 3.928, 15.922], [9.562, 9.841, 6.546], [10.617, 8.785, 11.913], [8.583, 8.67, 5.937], [0.524, 2.409, 14.535], [4.748, 2.192, 12.792], [3.155, 3.699, 8.101], [9.185, 4.072, 5.841], [3.02, 5.565, 11.359], [2.897, 0.438, 9.983], [0.358, 0.244, 10.126], [8.113, 8.245, 9.608], [2.905, 9.26, 7.833], [4.323, 8.68, 10.115], [5.752, 3.161, 10.243], [3.045, 9.378, 9.443], [1.441, 1.63, 7.536], [7.373, 2.01, 6.02], [2.531, 6.176, 7.55], [7.741, 3.559, 6.472], [5.068, 5.57, 7.83], [2.299, 7.861, 5.61], [6.284, 1.317, 8.292], [1.584, 1.231, 10.532], [1.422, 2.709, 9.848], [9.715, 8.495, 9.332], [3.785, 4.248, 11.836], [7.893, 7.014, 15.256], [8.574, 0.166, 7.562], [7.733, 8.574, 14.941], [7.752, 3.458, 8.127], [4.456, 8.277, 11.736], [6.906, 2.516, 9.232], [5.227, 3.42, 11.816], [7.744, 0.484, 11.133], [7.122, 0.737, 7.035], [2.515, 6.272, 5.933], [0.587, 4.054, 7.556], [9.079, 0.435, 12.081], [6.459, 9.527, 14.721], [3.46, 5.751, 9.855], [2.121, 0.061, 5.632], [1.067, 1.28, 5.967], [9.753, 9.78, 12.922], [4.037, 5.784, 5.456], [10.129, 0.573, 5.633], [1.769, 8.521, 10.012], [3.575, 5.255, 8.385], [0.416, 9.106, 7.057], [8.62, 1.43, 15.219], [7.108, 8.424, 6.636], [6.251, 4.301, 12.679], [5.492, 5.781, 6.27], [1.964, 9.177, 6.507], [7.63, 9.65, 10.24], [8.772, 8.856, 13.726], [1.657, 3.068, 8.272], [7.347, 8.009, 8.196], [1.336, 1.236, 13.728], [8.191, 6.958, 10.527], [6.373, 9.893, 6.477], [3.34, 7.018, 12.006], [1.433, 5.517, 11.681], [0.317, 9.128, 10.272], [0.985, 2.749, 5.258], [1.237, 5.369, 5.385], [7.977, 1.819, 10.221], [6.233, 7.219, 6.004], [6.572, 4.59, 5.944], [0.334, 4.105, 5.955], [0.374, 10.406, 13.943], [6.356, 10.018, 18.022], [3.147, 8.489, 21.786], [1.384, 3.556, 23.601], [4.896, 7.376, 22.072], [6.642, 5.969, 21.587], [1.32, 1.58, 19.922], [5.026, 1.963, 19.945], [8.4, 0.749, 23.538], [6.762, 1.012, 19.376], [4.892, 3.56, 23.599], [1.391, 0.747, 23.544], [4.89, 2.125, 22.074], [9.424, 6.854, 17.713], [1.396, 7.373, 22.079], [10.057, 5.903, 19.372], [8.388, 3.559, 23.597], [10.002, 1.428, 17.643], [8.931, 3.293, 13.257], [3.739, 10.542, 18.408], [6.476, 0.567, 12.061], [10.139, 4.708, 23.174], [7.129, 2.035, 17.661], [6.575, 5.966, 19.452], [3.135, 0.712, 21.589], [10.08, 0.55, 19.46], [1.33, 6.735, 19.858], [8.904, 3.182, 17.926], [3.138, 4.708, 23.174], [3.135, 1.985, 19.225], [6.64, 3.24, 21.779], [2.164, 7.789, 16.247], [4.889, 6.0, 23.54], [1.386, 2.122, 22.072], [4.903, 8.808, 23.601], [8.278, 8.539, 18.334], [10.511, 4.191, 18.528], [6.641, 4.71, 23.168], [8.396, 8.808, 23.599], [6.647, 8.492, 21.777], [4.77, 8.59, 18.203], [2.66, 3.962, 19.132], [10.139, 5.968, 21.593], [9.756, 6.258, 15.69], [2.601, 7.318, 14.476], [10.149, 9.961, 23.17], [10.15, 8.49, 21.786], [2.931, 2.209, 17.169], [5.163, 1.134, 15.447], [10.672, 8.073, 15.712], [1.401, 8.805, 23.606], [10.225, 9.416, 18.287], [3.237, 5.82, 19.472], [3.457, 0.34, 16.372], [8.392, 2.124, 22.068], [6.649, 9.958, 23.169], [8.405, 7.231, 19.976], [4.122, 8.924, 16.329], [6.644, 0.716, 21.587], [8.387, 6.001, 23.546], [8.396, 7.376, 22.073], [4.893, 0.749, 23.542], [3.137, 3.236, 21.789], [10.145, 0.715, 21.582], [3.133, 5.964, 21.591], [1.735, 9.877, 16.406], [8.241, 10.045, 19.698], [4.804, 7.416, 19.976], [6.508, 7.441, 18.019], [1.39, 5.997, 23.551], [3.148, 9.958, 23.174], [8.549, 2.052, 19.85], [10.138, 3.243, 21.781], [1.342, 7.221, 13.063], [8.035, 4.718, 18.966], [6.969, 0.62, 16.163], [3.298, 7.103, 17.878], [4.012, 3.124, 14.642], [5.189, 0.174, 13.424], [5.903, 7.84, 12.143], [8.33, 9.369, 16.328], [10.386, 4.284, 12.284], [2.064, 4.005, 16.737], [3.854, 9.502, 12.603], [10.441, 6.114, 13.846], [1.525, 1.519, 12.141], [2.74, 1.039, 14.465], [5.031, 4.932, 19.131], [1.242, 5.822, 16.457], [7.047, 5.873, 11.731], [10.301, 10.147, 16.373]]}, "run_times": ["melt and quench of 2 cells with the learned potential PET-MAD, 64 runs (162 atoms): 2,800 to 8,957 s each on 4 vCPUs (AMD EPYC, Intel Xeon).", "r²SCAN relaxation, 122 runs (162 atoms): 133 to 1,452 s each on 16 vCPUs (AMD EPYC, Intel Xeon).", "HSE06 single point, 2 runs (162 atoms): 422 to 810 s each on 16 vCPUs (AMD EPYC, Intel Xeon)."]}